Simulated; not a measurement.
{"formula": "PbCdMn2Br8", "space_group": "P2/m", "property": "relaxed structure and formation energy", "method": {"name": "r²SCAN+U+rVV10 (U = 1.7 eV on Mn)", "program": "dft", "known_error": "On oxides and halides with a U in our tests, it missed measured formation enthalpies by 0.03 eV per atom and volumes by 2% on average. Its competing phases and elements may have used any of our builds. Put on one zero, their energies agreed within 0.13 meV per atom in nine of ten, but about one magnetic run in fifty ended in another state."}, "notes": ["A learned potential took the relaxation's first steps, and DFT finished it. No distortion of lower symmetry was looked for, except any that an order of spins or orbitals brings, so the crystal may be unstable against one.", "The values with spin–orbit coupling rest on a further run, with no atom moved and the spins started along c. All the others leave it out. In our tests on four compounds of Pb, formation energies lay 0.12 eV per atom below measured enthalpies on average without the coupling, and 0.03 below with it.", "The hull is built from a list of measured and predicted phases of these elements, in the same method. Most of those were relaxed by a learned potential and then loosely by DFT, which in a few left the potential's cell as it was.", "The energies of the metals with a U, and of O₂, F₂ and Cl₂, each have a shift that is fitted to measured formation enthalpies.", "A label such as Br1 counts that element's sites, in the structure's order.", "Our list of phases has no other structure of this formula, so none was compared.", "Its gap is called direct or indirect in the zone of the magnetic cell, which is twice as large as the crystal's primitive cell and folds its bands.", "In our tests on five chlorides and bromides, the gap in r²SCAN with a U was up to 1.5 eV too narrow.", "r²SCAN+U+rVV10 can choose the wrong magnetic order, or give one to a crystal that really has none."], "structure": {"cell": {"a": 6.341, "b": 8.176, "c": 6.748, "beta": 90.44}, "sites": [["Pb", "1a", 0, 0, 0], ["Cd", "1b", 0, 0.5, 0], ["Mn", "2l", 0.5, 0.2581, 0.5], ["Br", "2m", 0.2734, 0, 0.6373], ["Br", "2n", 0.2598, 0.5, 0.6519], ["Br", "4o", 0.2607, 0.2683, 0.1661]], "relaxed_in": "r²SCAN+U+rVV10 (U = 1.7 eV on Mn)", "before_relaxation": {"source": "a calculated one from the Alexandria database", "space_group": "P2/m", "cell": {"a": 6.489, "b": 8.246, "c": 6.852, "beta": 90.52}, "sites": [["Pb", "1a", 0, 0, 0], ["Cd", "1b", 0, 0.5, 0], ["Mn", "2l", 0.5, 0.2579, 0.5], ["Br", "2m", 0.2871, 0, 0.6445], ["Br", "2n", 0.2743, 0.5, 0.6538], ["Br", "4o", 0.2516, 0.2676, 0.1749]]}}, "values": {"formation_energy_eV_per_atom": -1.094, "energy_above_hull_meV_per_atom": 61, "band_gap_eV": 2.82, "gap_is_direct": false, "least_direct_gap_eV": 2.97, "density_g_per_cm3": 5.07, "volume_Å3_per_atom": 29.16, "magnetic_order": "antiferromagnetic", "kind_of_order_is_decided_in_this_method": true, "net_moment_μB_per_formula_unit": 0.0, "formation_energy_with_spin_orbit_eV_per_atom": -1.067, "band_gap_with_spin_orbit_eV": 2.78, "dimensions_of_bonding": 3, "is_polar": false, "nearest_neighbours_Å": {"Mn–Br": 2.7, "Cd–Br": 2.75, "Pb–Br": 2.96}, "neighbours": {"Pb": "6 Br (4 at 2.96 and 2 at 3.01 Å) [PbBr₆ octahedron, angles 84 to 96°]", "Cd": "6 Br (4 at 2.75 and 2 at 2.88 Å) [CdBr₆ octahedron]", "Mn": "6 Br (2 at 2.70, 2 at 2.71 and 2 at 2.72 Å) [MnBr₆ octahedron, angles 78 to 98°]", "Br1": "2 Mn at 2.72 Å (102° apart) and 1 Pb at 3.01 Å", "Br2": "2 Mn at 2.70 Å and 1 Cd at 2.88 Å", "Br3": "1 Mn at 2.71 Å, 1 Cd at 2.75 Å and 1 Pb at 2.96 Å"}, "shortest_distances_of_other_pairs_Å": {"Mn–Mn": 3.96}, "lowest_mixture_of_other_formulas": [{"formula": "MnBr2", "space_group": "P-3m1", "share_of_atoms": 0.5, "formation_energy_eV_per_atom": -1.259, "structure_is_from": "the Materials Project"}, {"formula": "CdBr2", "space_group": "P6_3mc", "share_of_atoms": 0.25, "formation_energy_eV_per_atom": -1.048, "structure_is_from": "the Materials Project"}, {"formula": "PbBr2", "space_group": "Pnma", "share_of_atoms": 0.25, "formation_energy_eV_per_atom": -1.055, "structure_is_from": "the Materials Project"}], "energy_above_that_mixture_meV_per_atom": 61}, "notes_on_the_results": {"notes": ["Through its 6 Br, Pb shares edges with 2 Cd, and corners with 8 Mn. Through its 6 Br, Cd shares edges with 2 Pb, and corners with 8 Mn. Through its 6 Br, Mn shares edges with 2 Mn, and corners with 4 Pb and 4 Cd.", "The formation energy is relative to fcc Pb, hcp Cd, Mn's fitted energy and solid Br₂.", "Occupations of the d shells' natural orbitals, out of 1 for each spin, with U = 1.7 eV on Mn: Mn, majority 1.00 × 4, 0.99 and minority 0.10, 0.09, 0.03, 0.02 × 2."]}, "run_times": {"relaxation_and_ground_state": ["The learned potential PET-OMat, first guess at the structure, which DFT may not use (12 atoms): 7 s on 4 vCPUs (Intel Xeon).", "r²SCAN+U+rVV10 single point, 6 runs (12 atoms, spin-polarised): from 10 s (3×3×3 k-mesh, light settings) to 16 s (36 k-points) on 4 vCPUs (Intel Xeon), summing to 72 s.", "r²SCAN+U+rVV10 single point, 18 runs (spin-polarised): from 8 s to 58 s (both of those: 24 atoms, 12 k-points, light settings) on 16 vCPUs (Intel Xeon), summing to 5.0 min.", "r²SCAN+U+rVV10 relaxation (12 atoms, 36 k-points, spin-polarised, 5 steps): 12 s on 16 vCPUs (Intel Xeon).", "r²SCAN+U+rVV10 single point with band energies, 4 runs (24 atoms, spin-polarised): from 20 s (12 k-points, bands at 11 k-points) to 50 s (60 k-points, bands at 42 k-points) on 16 vCPUs (Intel Xeon), summing to 2.5 min.", "r²SCAN+U+rVV10+SOC single point with band energies (24 atoms, 12 k-points, bands at 11 k-points): 57 s on 16 vCPUs (Intel Xeon).", "Together these used 2.4 vCPU-hours."]}}